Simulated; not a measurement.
{"formula": "LaMnGaO5", "space_group": "Pbam", "property": "infrared spectrum", "method": {"name": "r²SCAN+U (U = 1.7 eV on Mn), from the harmonic vibrations at Γ and the Born charges, with those charges from Berry phases, and with the electronic permittivity in HSE06", "program": "dft", "known_error": "In our tests of r²SCAN on 200 measured infrared and Raman lines of 41 crystals, half of the frequencies were within 1.6% and nine in ten within 7%, soft ones worst, but no intensity was compared with a measurement; none of those tests was on a magnet."}, "notes": ["In our tests HSE06's electronic permittivity was 5% below the measured one in MnO, and 7 to 25% below PBEsol+U's in four oxides.", "By symmetry, the optical modes are 13Ag + 13B1g + 11B2g + 11B3g, seen in Raman spectra alone; 8B1u + 14B2u + 14B3u, seen in infrared spectra alone; and 9Au, seen in neither.", "Only a few kinds of bond are examined in naming a mode's motion, so it may also stretch others.", "The lines are at their harmonic, transverse frequencies. Stability away from Γ wasn't calculated. Intensities are areas, averaged over directions and for a mole of the formula as it's written. A relative one has the largest as 100, and is null where symmetry forbids the line. Brackets give the direction of the field that is absorbed. Only the main shares of the kinetic energy are given.", "The remaining notes are on the crystal's structure and ground state.", "In our tests on oxides, the gap in r²SCAN with a U missed measured ones by 0.5 eV on average, and was about as often too wide as too narrow.", "r²SCAN+U can choose the wrong magnetic order, or give one to a crystal that really has none."], "caution": "Some of these results are doubtful; see the notes after them.", "values": {"infrared_active_lines": 36, "strongest_line_cm-1": 417, "its_intensity_km_per_mol": 1283, "total_intensity_km_per_mol": 7122, "highest_polar_longitudinal_frequency_cm-1": 722, "lines": [{"frequency_cm-1": 94, "symmetry": "B2g", "relative_intensity": null, "raman_active": true, "kinetic_energy": "La 82%"}, {"frequency_cm-1": 102, "symmetry": "B3g", "relative_intensity": null, "raman_active": true, "kinetic_energy": "La 88%"}, {"frequency_cm-1": 106, "symmetry": "B2u (∥ b)", "relative_intensity": 0, "raman_active": false, "kinetic_energy": "La 47%, O 24%, Mn 18%"}, {"frequency_cm-1": 109, "symmetry": "Au", "relative_intensity": null, "raman_active": false, "kinetic_energy": "La 80%"}, {"frequency_cm-1": 110, "symmetry": "B3u (∥ a)", "relative_intensity": 0, "raman_active": false, "kinetic_energy": "La 51%, Ga 17%, O 17%"}, {"frequency_cm-1": 122, "symmetry": "Ag", "relative_intensity": null, "raman_active": true, "kinetic_energy": "La 87%"}, {"frequency_cm-1": 131, "symmetry": "Au", "relative_intensity": null, "raman_active": false, "kinetic_energy": "Mn 62%, O 38%"}, {"frequency_cm-1": 142, "symmetry": "B1u (∥ c)", "relative_intensity": 4, "raman_active": false, "kinetic_energy": "Mn 43%, La 30%, O 24%"}, {"frequency_cm-1": 151, "symmetry": "B3u (∥ a)", "relative_intensity": 3, "raman_active": false, "kinetic_energy": "Ga 47%, La 27%"}, {"frequency_cm-1": 154, "symmetry": "Ag", "relative_intensity": null, "raman_active": true, "kinetic_energy": "La 86%"}, {"frequency_cm-1": 158, "symmetry": "B1g", "relative_intensity": null, "raman_active": true, "kinetic_energy": "La 65%, Ga 29%"}, {"frequency_cm-1": 162, "symmetry": "B2u (∥ b)", "relative_intensity": 0, "raman_active": false, "kinetic_energy": "Ga 48%, La 44%"}, {"frequency_cm-1": 169, "symmetry": "B3u (∥ a)", "relative_intensity": 4, "raman_active": false, "kinetic_energy": "La 58%, Ga 35%"}, {"frequency_cm-1": 170, "symmetry": "B2u (∥ b)", "relative_intensity": 2, "raman_active": false, "kinetic_energy": "Ga 39%, La 34%"}, {"frequency_cm-1": 186, "symmetry": "B3g", "relative_intensity": null, "raman_active": true, "kinetic_energy": "Ga 69%, O 17%"}, {"frequency_cm-1": 192, "symmetry": "B1g", "relative_intensity": null, "raman_active": true, "kinetic_energy": "La 94%"}, {"frequency_cm-1": 193, "symmetry": "B2g", "relative_intensity": null, "raman_active": true, "kinetic_energy": "Ga 69%"}, {"frequency_cm-1": 208, "symmetry": "Ag", "relative_intensity": null, "raman_active": true, "kinetic_energy": "Ga 93%"}, {"frequency_cm-1": 214, "symmetry": "B2u (∥ b)", "relative_intensity": 7, "raman_active": false, "kinetic_energy": "O 49%, La 23%, Ga 19%"}, {"frequency_cm-1": 214, "symmetry": "B3u (∥ a)", "relative_intensity": 0, "raman_active": false, "kinetic_energy": "O 59%, Mn 18%, Ga 15%"}, {"frequency_cm-1": 218, "symmetry": "B1g", "relative_intensity": null, "raman_active": true, "kinetic_energy": "O 45%, Ga 39%"}, {"frequency_cm-1": 219, "symmetry": "Au", "relative_intensity": null, "raman_active": false, "kinetic_energy": "Ga 59%, O 21%, La 20%"}, {"frequency_cm-1": 221, "symmetry": "B3g", "relative_intensity": null, "raman_active": true, "kinetic_energy": "O 48%, Mn 38%"}, {"frequency_cm-1": 223, "symmetry": "B2g", "relative_intensity": null, "raman_active": true, "kinetic_energy": "O 51%, Mn 45%"}, {"frequency_cm-1": 231, "symmetry": "Ag", "relative_intensity": null, "raman_active": true, "kinetic_energy": "O 76%"}, {"frequency_cm-1": 244, "symmetry": "B1u (∥ c)", "relative_intensity": 8, "raman_active": false, "kinetic_energy": "Ga 49%, La 29%, O 19%"}, {"frequency_cm-1": 252, "symmetry": "B1g", "relative_intensity": null, "raman_active": true, "kinetic_energy": "O 53%, Ga 33%"}, {"frequency_cm-1": 253, "symmetry": "B2u (∥ b)", "relative_intensity": 15, "raman_active": false, "kinetic_energy": "O 40%, Ga 31%, Mn 28%"}, {"frequency_cm-1": 256, "symmetry": "B3u (∥ a)", "relative_intensity": 22, "raman_active": false, "kinetic_energy": "Ga 34%, O 31%, Mn 22%"}, {"frequency_cm-1": 275, "symmetry": "B3g", "relative_intensity": null, "raman_active": true, "kinetic_energy": "O 78%, Mn 16%"}, {"frequency_cm-1": 280, "symmetry": "B1g", "relative_intensity": null, "raman_active": true, "kinetic_energy": "Ga 79%, O 15%"}, {"frequency_cm-1": 284, "symmetry": "B2g", "relative_intensity": null, "raman_active": true, "kinetic_energy": "O 66%, Mn 29%"}, {"frequency_cm-1": 292, "symmetry": "Ag", "relative_intensity": null, "raman_active": true, "kinetic_energy": "Ga 75%, O 19%"}, {"frequency_cm-1": 294, "symmetry": "B3g", "relative_intensity": null, "raman_active": true, "kinetic_energy": "O 54%, Mn 46%"}, {"frequency_cm-1": 296, "symmetry": "B2g", "relative_intensity": null, "raman_active": true, "kinetic_energy": "O 59%, Mn 39%"}, {"frequency_cm-1": 310, "symmetry": "Au", "relative_intensity": null, "raman_active": false, "kinetic_energy": "O 98%"}, {"frequency_cm-1": 322, "symmetry": "B1u (∥ c)", "relative_intensity": 0, "raman_active": false, "kinetic_energy": "O 97%"}, {"frequency_cm-1": 329, "symmetry": "B3g", "relative_intensity": null, "raman_active": true, "kinetic_energy": "Mn 52%, O 45%"}, {"frequency_cm-1": 331, "symmetry": "B2u (∥ b)", "relative_intensity": 27, "raman_active": false, "kinetic_energy": "O 82%"}, {"frequency_cm-1": 333, "symmetry": "B3u (∥ a)", "relative_intensity": 3, "raman_active": false, "kinetic_energy": "O 66%, Mn 30%"}, {"frequency_cm-1": 340, "symmetry": "B2g", "relative_intensity": null, "raman_active": true, "kinetic_energy": "O 59%, Mn 37%"}, {"frequency_cm-1": 360, "symmetry": "B3g", "relative_intensity": null, "raman_active": true, "kinetic_energy": "O 93%", "motion": "stretches Ga–O"}, {"frequency_cm-1": 361, "symmetry": "B2u (∥ b)", "relative_intensity": 0, "raman_active": false, "kinetic_energy": "O 51%, Mn 34%"}, {"frequency_cm-1": 361, "symmetry": "Au", "relative_intensity": null, "raman_active": false, "kinetic_energy": "O 83%"}, {"frequency_cm-1": 363, "symmetry": "B2g", "relative_intensity": null, "raman_active": true, "kinetic_energy": "O 94%", "motion": "stretches Ga–O"}, {"frequency_cm-1": 368, "symmetry": "B3u (∥ a)", "relative_intensity": 42, "raman_active": false, "kinetic_energy": "O 84%"}, {"frequency_cm-1": 368, "symmetry": "Ag", "relative_intensity": null, "raman_active": true, "kinetic_energy": "O 91%"}, {"frequency_cm-1": 370, "symmetry": "B1u (∥ c)", "relative_intensity": 3, "raman_active": false, "kinetic_energy": "O 90%"}, {"frequency_cm-1": 377, "symmetry": "B3u (∥ a)", "relative_intensity": 5, "raman_active": false, "kinetic_energy": "O 83%"}, {"frequency_cm-1": 401, "symmetry": "B1g", "relative_intensity": null, "raman_active": true, "kinetic_energy": "O 53%, Mn 40%"}, {"frequency_cm-1": 402, "symmetry": "B3g", "relative_intensity": null, "raman_active": true, "kinetic_energy": "O 67%, Mn 23%"}, {"frequency_cm-1": 403, "symmetry": "B2u (∥ b)", "relative_intensity": 30, "raman_active": false, "kinetic_energy": "O 88%"}, {"frequency_cm-1": 405, "symmetry": "Ag", "relative_intensity": null, "raman_active": true, "kinetic_energy": "Mn 61%, O 35%"}, {"frequency_cm-1": 413, "symmetry": "B1g", "relative_intensity": null, "raman_active": true, "kinetic_energy": "O 75%, Mn 21%"}, {"frequency_cm-1": 413, "symmetry": "B2g", "relative_intensity": null, "raman_active": true, "kinetic_energy": "O 61%, Mn 28%", "motion": "stretches Mn–O"}, {"frequency_cm-1": 417, "symmetry": "B1u (∥ c)", "relative_intensity": 100, "raman_active": false, "kinetic_energy": "O 74%, Ga 19%"}, {"frequency_cm-1": 421, "symmetry": "B3u (∥ a)", "relative_intensity": 6, "raman_active": false, "kinetic_energy": "O 88%", "motion": "stretches Mn–O and Ga–O"}, {"frequency_cm-1": 425, "symmetry": "Au", "relative_intensity": null, "raman_active": false, "kinetic_energy": "O 83%"}, {"frequency_cm-1": 435, "symmetry": "B1u (∥ c)", "relative_intensity": 92, "raman_active": false, "kinetic_energy": "O 75%, Mn 25%", "motion": "stretches Mn–O"}, {"frequency_cm-1": 438, "symmetry": "Au", "relative_intensity": null, "raman_active": false, "kinetic_energy": "O 75%, Mn 25%", "motion": "stretches Mn–O"}, {"frequency_cm-1": 449, "symmetry": "B2g", "relative_intensity": null, "raman_active": true, "kinetic_energy": "O 99%", "motion": "stretches Mn–O"}, {"frequency_cm-1": 452, "symmetry": "B2u (∥ b)", "relative_intensity": 75, "raman_active": false, "kinetic_energy": "O 88%", "motion": "stretches Mn–O"}, {"frequency_cm-1": 453, "symmetry": "B3g", "relative_intensity": null, "raman_active": true, "kinetic_energy": "O 99%", "motion": "stretches Mn–O"}, {"frequency_cm-1": 464, "symmetry": "Ag", "relative_intensity": null, "raman_active": true, "kinetic_energy": "O 98%"}, {"frequency_cm-1": 477, "symmetry": "B2g", "relative_intensity": null, "raman_active": true, "kinetic_energy": "O 98%", "motion": "stretches Mn–O"}, {"frequency_cm-1": 480, "symmetry": "B2u (∥ b)", "relative_intensity": 39, "raman_active": false, "kinetic_energy": "O 83%, Mn 15%"}, {"frequency_cm-1": 494, "symmetry": "B3g", "relative_intensity": null, "raman_active": true, "kinetic_energy": "O 98%", "motion": "stretches Mn–O"}, {"frequency_cm-1": 494, "symmetry": "Au", "relative_intensity": null, "raman_active": false, "kinetic_energy": "O 95%", "motion": "stretches Mn–O and Ga–O"}, {"frequency_cm-1": 494, "symmetry": "B3u (∥ a)", "relative_intensity": 0, "raman_active": false, "kinetic_energy": "O 91%"}, {"frequency_cm-1": 498, "symmetry": "Ag", "relative_intensity": null, "raman_active": true, "kinetic_energy": "O 89%"}, {"frequency_cm-1": 502, "symmetry": "B3u (∥ a)", "relative_intensity": 5, "raman_active": false, "kinetic_energy": "O 77%, Mn 21%", "motion": "stretches Mn–O"}, {"frequency_cm-1": 512, "symmetry": "B1g", "relative_intensity": null, "raman_active": true, "kinetic_energy": "O 85%"}, {"frequency_cm-1": 522, "symmetry": "B1u (∥ c)", "relative_intensity": 0, "raman_active": false, "kinetic_energy": "O 99%", "motion": "stretches Mn–O"}, {"frequency_cm-1": 523, "symmetry": "B2u (∥ b)", "relative_intensity": 3, "raman_active": false, "kinetic_energy": "O 89%"}, {"frequency_cm-1": 529, "symmetry": "B1g", "relative_intensity": null, "raman_active": true, "kinetic_energy": "O 96%"}, {"frequency_cm-1": 533, "symmetry": "B2u (∥ b)", "relative_intensity": 0, "raman_active": false, "kinetic_energy": "O 90%"}, {"frequency_cm-1": 559, "symmetry": "B1g", "relative_intensity": null, "raman_active": true, "kinetic_energy": "O 84%, Mn 16%", "motion": "stretches Mn–O"}, {"frequency_cm-1": 561, "symmetry": "Ag", "relative_intensity": null, "raman_active": true, "kinetic_energy": "O 89%", "motion": "stretches Mn–O"}, {"frequency_cm-1": 575, "symmetry": "B3g", "relative_intensity": null, "raman_active": true, "kinetic_energy": "O 95%", "motion": "stretches Ga–O and Mn–O"}, {"frequency_cm-1": 579, "symmetry": "B2g", "relative_intensity": null, "raman_active": true, "kinetic_energy": "O 95%", "motion": "stretches Ga–O and Mn–O"}, {"frequency_cm-1": 593, "symmetry": "Ag", "relative_intensity": null, "raman_active": true, "kinetic_energy": "O 95%", "motion": "stretches Ga–O"}, {"frequency_cm-1": 594, "symmetry": "B3u (∥ a)", "relative_intensity": 9, "raman_active": false, "kinetic_energy": "O 88%"}, {"frequency_cm-1": 598, "symmetry": "B3u (∥ a)", "relative_intensity": 27, "raman_active": false, "kinetic_energy": "O 89%", "motion": "stretches Ga–O and Mn–O"}, {"frequency_cm-1": 604, "symmetry": "B1u (∥ c)", "relative_intensity": 5, "raman_active": false, "kinetic_energy": "O 98%", "motion": "stretches Mn–O"}, {"frequency_cm-1": 612, "symmetry": "B2u (∥ b)", "relative_intensity": 12, "raman_active": false, "kinetic_energy": "O 87%", "motion": "stretches Ga–O and Mn–O"}, {"frequency_cm-1": 617, "symmetry": "Au", "relative_intensity": null, "raman_active": false, "kinetic_energy": "O 99%", "motion": "stretches Mn–O"}, {"frequency_cm-1": 619, "symmetry": "B1g", "relative_intensity": null, "raman_active": true, "kinetic_energy": "O 97%", "motion": "stretches Ga–O"}, {"frequency_cm-1": 638, "symmetry": "Ag", "relative_intensity": null, "raman_active": true, "kinetic_energy": "O 96%", "motion": "stretches Ga–O"}, {"frequency_cm-1": 659, "symmetry": "B1g", "relative_intensity": null, "raman_active": true, "kinetic_energy": "O 97%", "motion": "stretches Ga–O and Mn–O"}, {"frequency_cm-1": 684, "symmetry": "B2u (∥ b)", "relative_intensity": 0, "raman_active": false, "kinetic_energy": "O 85%", "motion": "stretches Mn–O and Ga–O"}, {"frequency_cm-1": 693, "symmetry": "B1g", "relative_intensity": null, "raman_active": true, "kinetic_energy": "O 96%", "motion": "stretches Ga–O and Mn–O"}, {"frequency_cm-1": 697, "symmetry": "B3u (∥ a)", "relative_intensity": 6, "raman_active": false, "kinetic_energy": "O 85%", "motion": "stretches Mn–O and Ga–O"}, {"frequency_cm-1": 697, "symmetry": "Ag", "relative_intensity": null, "raman_active": true, "kinetic_energy": "O 97%", "motion": "stretches Ga–O and Mn–O"}]}, "structure": {"cell": {"a": 7.64, "b": 8.685, "c": 5.731}, "sites": [["La", "4g", 0.1416, 0.3288, 0], ["Mn", "4e", 0, 0, 0.2572], ["Ga", "4h", 0.1092, 0.6426, 0.5], ["O", "4f", 0, 0.5, 0.2805], ["O", "4g", 0.1503, 0.0504, 0], ["O", "4h", 0.1551, 0.065, 0.5], ["O", "8i", 0.0955, 0.7957, 0.2545]], "relaxed_in": "r²SCAN+U (U = 1.7 eV on Mn)", "starting_structure": "a guess, made by putting other elements into another crystal's structure, and relaxing or resizing it with learned potentials"}, "ground_state": {"method": "r²SCAN+U", "program": "dft", "energy_above_hull_meV_per_atom": 0, "magnetic_order": "antiferromagnetic"}, "notes_on_the_results": {"notes": ["The second strongest line, at 435 cm⁻¹, is 92% as strong as the strongest, so a small error could make them change places.", "The Born charges, as means over directions and each element's atoms, are 4.18 for La, 3.89 for Mn, 3.47 for Ga and −2.31 for O. A line's dipole needn't follow from the mean Born charges, since their principal values run from 3.60 to 5.25 for La, from 2.17 to 5.49 for Mn and from −3.27 to −0.81 for O."]}, "run_times": {"this_property": ["r²SCAN+U finite-difference Γ-point phonons with their ground state (64 atoms, 24 k-points, spin-polarised): 34 min on 16 vCPUs (AMD EPYC).", "r²SCAN+U single point with Berry-phase polarisation, 29 runs (64 atoms, 48 k-points, spin-polarised): 63 s to 6.2 min each on 16 vCPUs, summing to 71 min.", "HSE06 single point (64 atoms, 8 k-points, spin-polarised): 3.3 min on 16 vCPUs (Intel Xeon).", "HSE06 DFPT permittivity and Born charges with their ground state (64 atoms, 8 k-points, further k-points of its own for the field's response, spin-polarised): 29 min on 32 vCPUs (Intel Xeon).", "Together these used 44 vCPU-hours."]}}